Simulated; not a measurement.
{"formula": "Ti6Co5", "space_group": "Cmmm", "property": "electric field gradients and quadrupole couplings", "method": {"name": "r²SCAN", "program": "dft", "known_error": "In our tests on 74 crystals, none a known magnet or with a U, 83 quadrupole couplings lay typically 10% from the measured ones, but small ones can be far off, and in four salts with nearly degenerate d orbitals Fe's Mössbauer splittings were mostly 1.6 to 3 times too large."}, "notes": ["The gradients are for atoms at rest. Vzz is the tensor's principal value of largest size. A coupling is the size of eQVzz/h, for the isotope's tabulated quadrupole moment Q (Stone, IAEA, INDC(NDS)-0833, 2021). A site's number counts its element's sites in the structure's order.", "The gradients are those of the magnetic state, whose order, uneven filling of the orbitals or slight distortion can give a site a gradient or an asymmetry that the structure's symmetry forbids. Where it makes a site's atoms differ, the largest is given. An NQR line leaves out the hyperfine field of that order, which would split it.", "The remaining notes are on the crystal's structure and ground state.", "r²SCAN puts the magnetic metals Cr, Fe and Co too low in energy beside many of their compounds, so one that has been made can seem unstable, most of all where that element is among its competing phases.", "r²SCAN can give a metal moments that are too large, or that the real one lacks, and can choose the wrong order."], "caution": "Some of these results are doubtful; see the notes after them.", "structure": {"cell": {"a": 4.176, "b": 12.497, "c": 5.913}, "sites": [["Ti", "4k", 0, 0, 0.2601], ["Ti", "8n", 0, 0.3384, 0.2547], ["Co", "2b", 0.5, 0, 0], ["Co", "4i", 0, 0.1686, 0], ["Co", "4j", 0, 0.1715, 0.5]], "relaxed_in": "r²SCAN", "starting_structure": "a calculated one from the Alexandria database"}, "values": {"sites": {"Ti1": {"Vzz_1e21_V_per_m2": -3.25, "asymmetry": 0.78, "isotope": "49Ti", "quadrupole_coupling_size_MHz": 19.4, "highest_NQR_line_MHz": 3.89}, "Ti2": {"Vzz_1e21_V_per_m2": 3.21, "asymmetry": 0.16, "isotope": "49Ti", "quadrupole_coupling_size_MHz": 19.1, "highest_NQR_line_MHz": 4.09}, "Co1": {"Vzz_1e21_V_per_m2": -3.44, "asymmetry": 0.44, "Vzz_axis": "along c", "isotope": "59Co", "quadrupole_coupling_size_MHz": 35.0, "highest_NQR_line_MHz": 7.34}, "Co2": {"Vzz_1e21_V_per_m2": -0.44, "asymmetry": 0.71, "Vzz_axis": "along b", "isotope": "59Co", "quadrupole_coupling_size_MHz": 4.46, "highest_NQR_line_MHz": 0.904}, "Co3": {"Vzz_1e21_V_per_m2": 2.35, "asymmetry": 0.28, "Vzz_axis": "along c", "isotope": "59Co", "quadrupole_coupling_size_MHz": 23.8, "highest_NQR_line_MHz": 5.07}}}, "ground_state": {"method": "r²SCAN", "program": "dft", "energy_above_hull_meV_per_atom": 101, "magnetic_order": "ferromagnetic"}, "notes_on_the_results": {"notes": ["At Co2, a coarser mesh of k-points changes the gradient by 6%.", "By Löwdin's projections, Co1's d orbitals hold 7.83 electrons, and dxy + dx²−y² − (dxz + dyz)/2 − dz² is −0.05, with z along the axis of Vzz; Co2's d orbitals hold 7.80 electrons, and dxy + dx²−y² − (dxz + dyz)/2 − dz² is 0.00, with z along the axis of Vzz; Co3's d orbitals hold 7.84 electrons, and dxy + dx²−y² − (dxz + dyz)/2 − dz² is +0.03, with z along the axis of Vzz. These counts move charge from anions to cations, so they compare only between sites with like neighbours, and to about 0.03 electron. A positive imbalance makes Vzz more positive, but uneven p orbitals, which aren't counted, often outweigh it.", "At Ti1 and Ti2, a coarser mesh of k-points may change the gradient by up to a quarter, or by 0.04 × 10²¹ V/m² where it is small."]}, "run_times": {"this_property": ["r²SCAN single point with electric field gradients, 2 runs (11 atoms, spin-polarised): 37 s (560 k-points) and 94 s (1,200 k-points) on 16 vCPUs.", "r²SCAN single point (11 atoms, 576 k-points, spin-polarised): 51 s on 16 vCPUs (AMD EPYC).", "Together these used 49 vCPU-minutes."]}}